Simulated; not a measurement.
{"formula": "LaS", "space_group": "Fm-3m", "property": "the phonon spectrum, its stability, and the vibrational entropy and zero-point energy", "method": {"name": "harmonic phonons, starting from the crystal as relaxed in r²SCAN+rVV10", "program": "dft", "settings": {"functional": "PBEsol"}, "run_in": "PBEsol", "as_run": ["The crystal was first relaxed again in that method, from 25.23 to 24.45 Å³ per atom."], "by_quantity": ["standard entropy: PBEsol, harmonic, at 298 K, on the crystal relaxed again in that", "heat capacity: PBEsol, harmonic, at constant volume, at 298 K, on the crystal relaxed again in that", "highest phonon at Γ without LO–TO splitting: PBEsol, harmonic, on the crystal relaxed again in that"], "in_general": "Force constants come from frozen waves, after relaxing the crystal again if the functional is another, and the LO–TO splitting from Born charges. Anharmonicity is left out, so a structure that heat keeps stable can have imaginary modes. Soft modes depend strongly on the cell, and therefore on the functional. Nine in ten simple crystals' entropies lie within 6% of measured ones (76 tests; CRC Handbook; Robie and Hemingway, 1995). The DFT code gives the forces and Born charges. Our own scripts find the force constants and frequencies at the calculated wavevectors. phonopy interpolates between them, and the scripts sum over its modes."}, "notes": ["Dispersion: every mode's frequency in cm⁻¹ along three lines from Γ, in the reciprocal axes of the conventional cell, up to the wave that doubles the primitive cell. A point with * is interpolated."], "structure": {"cell": {"a": 5.866}, "sites": [["La", "4a", 0, 0, 0], ["S", "4b", 0.5, 0.5, 0.5]], "relaxed_in": "r²SCAN+rVV10", "starting_structure": "a measured one from the Crystallography Open Database"}, "values": {"has_no_imaginary_phonon_by_PBEsol": true, "lowest_optical_phonon_at_Γ_(negative_if_imaginary)_by_PBEsol_in_cm⁻¹": 268, "highest_phonon_at_Γ_without_the_LO_shift_by_PBEsol_in_cm⁻¹": 268, "lowest_phonon_among_the_waves_that_double_the_cell_(negative_if_imaginary)_by_PBEsol_in_cm⁻¹": 86, "most_imaginary_phonon_(negative_or_0_if_there_is_none)_by_PBEsol_in_cm⁻¹": 0, "top_of_the_phonon_spectrum_by_PBEsol_in_cm⁻¹": 268, "mean_phonon_frequency_by_PBEsol_in_cm⁻¹": 175, "ratio_of_the_lowest_phonon_gap's_upper_edge_to_its_lower_(1_if_there_is_no_gap)_by_PBEsol": 2.11, "zero-point_energy_by_PBEsol_in_meV_per_atom": 32.6, "vibrational_entropy_at_298_K_by_PBEsol_in_J/(K·mol_of_atoms)": 33.2, "harmonic_heat_capacity_at_298_K_by_PBEsol_in_J/(K·mol_of_atoms)": 23.3}, "notes_on_the_results": {"notes": ["Harmonic phonons with PBEsol, by frozen waves at 8 distinct wavevectors, interpolated by phonopy from a superlattice that is at least 16 Å across. The crystal was first relaxed again in that method, from 25.23 to 24.45 Å³ per atom. The electrons are smeared by 0.15 eV, which weakens any anomaly that comes from the Fermi surface.", "Structure in PBEsol: {\"group\": \"Fm-3m\", \"cell\": {\"a\": 5.805}, \"sites\": [[\"La\", \"4a\", 0, 0, 0], [\"S\", \"4b\", 0.5, 0.5, 0.5]]} Neighbours: La has 6 S at 2.90 Å [LaS₆ octahedron]. S has 6 La at 2.90 Å.", "Stability: no mode is imaginary at the wavevectors that were calculated, and the interpolation finds none between them, though it can miss a weak instability to a uniform strain.", "At Γ the optical modes are at 268 (×3) cm⁻¹. The whole spectrum's top is 268 cm⁻¹.", "On the zone's boundary, where a wave doubles the cell, the lowest mode at each point is 86 cm⁻¹ at X and 108 cm⁻¹ at L. The softest has 86% of its kinetic energy on La and 14% on S, and moves the atoms mostly across the wavevector. La moves furthest.", "Branches, with each element's share of their kinetic energy: 3 from 0 to 116 cm⁻¹ (92% La); 3 from 245 to 268 cm⁻¹ (92% S). The gap between them is 129 cm⁻¹ wide, and the frequency of its upper edge is 2.11 times that of its lower edge.", "The mean frequency is 175 cm⁻¹. By element it is 109 for La and 242 for S. At 298 K the root-mean-square displacement along one axis is 0.081 Å for La and 0.084 Å for S.", "The zero-point energy is 32.6 meV per atom, and the vibrational free energy, with it, is −20 meV per atom at 298 K, −153 at 600 K and −388 at 1000 K. At 298 K the entropy is 33.2 and the heat capacity at constant volume 23.3 J/(K·mol of atoms), which is 93% of 3R. These leave out anharmonicity, thermal expansion and the electrons' part.", "Along (ζ, 0, 0), ζ = 0: 0 (×3), 268 (×3); ζ = 1/4*: 29 (×2), 77, 264 (×2), 268; ζ = 1/2: 56 (×2), 110, 255 (×2), 264; ζ = 3/4*: 79 (×2), 105, 251 (×2), 257; ζ = 1: 86 (×2), 101, 251 (×2), 251.", "Along (ζ, ζ, 0), ζ = 0: as above; ζ = 1/4*: 43, 72, 90, 261, 265, 266; ζ = 1/2: 75, 109, 116, 246, 257, 262; ζ = 3/4*: 91, 103, 107, 248, 253, 257; ζ = 1: 86 (×2), 101, 251 (×2), 251.", "Along (ζ, ζ, ζ), ζ = 0: as above; ζ = 1/8*: 42 (×2), 56, 266, 267 (×2); ζ = 1/4: 79 (×2), 97, 263 (×2), 263; ζ = 3/8*: 104 (×2), 110, 254 (×2), 262; ζ = 1/2: 108, 113 (×2), 249 (×2), 263."]}, "run_times": {"this_calculation": ["PBEsol single point, 2 runs (2 atoms): 1 s (6×6×6 k-mesh) and 2 s (6,912 k-points) on 4 vCPUs (Intel Xeon).", "PBEsol single point, 11 runs: from 12 s (2 atoms, 6,912 k-points) to 99 s (8 atoms, 1,728 k-points) on 16 vCPUs, summing to 9.8 min.", "PBEsol relaxation, 2 runs (2 atoms): 5 s (12×12×12 k-mesh, 5 steps) and 6 s (16×16×16 k-mesh, 4 steps) on 4 vCPUs (Intel Xeon).", "phonopy, phonon spectrum and thermal properties from given force constants (2 atoms): 2 s on 4 vCPUs (Intel Xeon).", "phonopy, phonon dispersion from given force constants (2 atoms): 1 s on 4 vCPUs (Intel Xeon).", "Together these used 2.6 vCPU-hours."]}}